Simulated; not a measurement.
{"material": "amorphous SiO₂/largely crystalline HfO₂ with an oxide layer of Ba", "family": "dipole layers between amorphous silica and largely crystalline hafnia", "design": {"dopant": "Ba", "codopant": null, "share": 50}, "added_cations_1e14_per_cm2": {"Ba": 7.26}, "method": "Learned potentials made this structure. NEP89 quenched the two films, and PET-MAD relaxed them, and then, with every mass set to 25 u, melted the middle of the stack at 5000 K, held it at 3200 K for 4.5 ps, cooled it to 1400 K in 9 ps and then to 100 K, and relaxed it. r²SCAN at 500 eV (PAW, Γ point, dipole correction) then relaxed it for up to 12 steps, towards 0.12 eV/Å. Atoms tagged 0 stayed where the potentials put them, and those tagged 2 moved as one body. The undoped stacks' and crystalline oxides' values were calculated beforehand in the DFT code, with the same PAW files. A threshold shift is the vacuum step of a blank, which is the same stack with a layer of HfO₂, less this stack's.", "check_against_measurements": "This method missed its check: for six elements, differences between mean shifts were 0.32 V off, where 0.25 was allowed and predicting no change gives 0.44. That supports a large change's direction, and not its size. The other quantities are unchecked. No measured shift was compared for Ba.", "limits": "There is no silicon channel, gate metal or fixed charge, and the layer was put at the interface by hand. The potentials have no explicit long-range electrostatics. PET-MAD's energies favour large dipoles more than r²SCAN's do, so it probably exaggerates differences between layers. The slab's free faces can set its gap. The melt's height is fixed by an assumed volume for each oxide, which the added thickness mostly repeats.", "note": "This is one small glass. Its step scatters from glass to glass by 0.6 to 1.2 V, depending on the layer, so only the mean of many is a prediction. A state's shares are as the DFT code divides it among the atoms, and another division would give other shares.", "zero_of_the_shifts": "The blank only adds HfO₂ to HfO₂, which should shift nothing, yet its vacuum step lies 0.26 ± 0.05 V from that of the stack with no layer, for an unknown cause. So the zero of these shifts is unsure by about that much, and those from the blank were mostly more negative than the measured ones.", "threshold_shift_of_all_cells_V": {"mean": -1.329, "standard_error": 0.079, "cells": 126, "mean_from_the_stack_with_no_layer": -1.066}, "r2SCAN": {"vacuum_step_hafnia_less_silica_eV": -0.903, "slab_gap_eV": 4.221, "highest_filled_state_shares": {"O": 0.93, "Si": 0.01, "Hf": 0.02, "Ba": 0.05}, "lowest_empty_state_shares": {"O": 0.39, "Si": 0.0, "Hf": 0.61, "Ba": 0.0}, "threshold_shift_V": -1.021, "largest_force_left_eV_per_angstrom": 0.11, "dopants": {"Ba": {"effective_coordination_number": 5.63, "oxygen_bond_angstrom": 2.695, "share_of_its_oxygens_on_Si": 0.56, "share_of_its_oxygens_on_Hf": 0.5}}, "Si_O_Si_bridges": 44, "oxygens_on_one_Si": 9, "O_O_bonds": 0}, "structure_from_the_learned_potentials": {"cell_angstrom": [10.5, 10.5, 29.0], "elements": "O O O O O Si O Si O O O O Si O Si O Si O Si O O O O Si O Si Si Si O Si O O O Si O Si Si O Si Si O O Si O O Si O Si O O O O O O O Si Si O O O O Si O O O O O O Si O O Si O O O O Hf O Hf Hf Hf Hf O O O O O O O Hf O O O O O O Hf O Hf Hf O O O O O O Hf O O O O Hf O Hf O O O Hf O Hf O O O O Hf O O O O O Hf Hf Hf O O Hf Hf O O Hf O Hf Hf Hf Ba O Ba Ba O O Ba Ba O Ba O O O Ba Ba O", "tags": "1110100010101001100111111110100100011111110100100011001110100000010000101121112222212122212111212212111121221121212122222211221222121111121121121111111111111111", "positions_angstrom": [[4.188, 1.983, 10.034], [2.62, 7.555, 9.602], [5.066, 6.894, 10.437], [7.817, 4.798, 7.826], [9.751, 3.98, 12.114], [1.522, 1.25, 6.075], [5.402, 3.393, 7.569], [4.64, 0.647, 6.206], [6.704, 10.309, 12.791], [2.52, 8.545, 5.255], [3.793, 4.906, 9.558], [1.077, 5.396, 6.556], [4.417, 0.609, 9.308], [9.558, 6.74, 7.787], [8.636, 4.002, 6.67], [9.548, 0.839, 8.944], [2.373, 7.097, 13.01], [3.071, 0.876, 5.961], [10.462, 2.067, 8.428], [3.524, 8.158, 13.351], [1.115, 8.134, 12.52], [7.444, 6.893, 9.204], [1.687, 0.615, 14.412], [8.863, 5.411, 11.794], [9.685, 1.383, 11.571], [10.08, 8.306, 11.99], [6.589, 9.825, 11.227], [1.106, 8.886, 5.972], [7.148, 5.577, 11.484], [4.436, 5.568, 5.574], [0.708, 10.421, 5.512], [0.484, 2.785, 9.847], [4.964, 9.688, 5.573], [10.241, 6.297, 6.368], [1.336, 2.779, 5.469], [7.694, 9.401, 13.821], [3.557, 6.404, 10.262], [7.715, 0.087, 10.402], [2.206, 2.081, 13.929], [9.298, 0.288, 10.432], [2.889, 6.112, 11.709], [9.166, 5.076, 10.053], [2.011, 4.146, 6.102], [10.14, 9.428, 10.785], [1.316, 8.785, 7.599], [4.153, 4.334, 8.054], [1.362, 2.52, 12.474], [5.995, 3.208, 6.045], [0.04, 7.7, 5.59], [4.352, 5.691, 7.195], [9.576, 6.89, 11.525], [9.161, 8.969, 13.158], [7.597, 3.036, 5.939], [9.241, 5.176, 5.7], [3.007, 10.184, 9.232], [0.094, 2.75, 11.462], [6.671, 6.865, 10.603], [9.753, 3.099, 7.411], [6.958, 8.271, 11.343], [5.626, 4.54, 5.18], [3.855, 8.33, 7.494], [4.02, 8.399, 5.864], [4.667, 7.1, 5.128], [5.421, 1.825, 5.441], [1.115, 1.322, 7.62], [5.208, 10.13, 10.438], [2.792, 3.655, 7.455], [5.012, 0.698, 7.79], [2.661, 8.774, 8.516], [3.067, 4.83, 5.06], [3.71, 1.938, 13.33], [8.626, 5.834, 8.756], [2.737, 7.627, 16.621], [7.481, 0.159, 18.194], [2.186, 2.013, 23.939], [5.392, 8.209, 19.666], [3.863, 9.609, 19.856], [0.474, 5.514, 18.103], [7.435, 8.41, 23.512], [2.184, 5.824, 22.417], [0.435, 8.411, 23.514], [0.436, 3.16, 23.514], [7.436, 6.937, 22.124], [9.139, 0.327, 20.281], [0.434, 9.662, 21.93], [7.171, 2.626, 18.782], [0.436, 1.689, 22.124], [5.686, 7.265, 23.938], [0.436, 4.412, 21.931], [5.864, 6.657, 18.423], [9.183, 9.704, 23.885], [2.155, 0.283, 20.309], [2.141, 5.682, 20.305], [5.687, 0.295, 20.258], [9.184, 2.013, 23.938], [9.473, 3.11, 19.662], [3.936, 8.41, 23.515], [7.434, 1.687, 22.124], [5.664, 1.318, 18.235], [5.684, 5.824, 22.416], [4.081, 10.425, 18.074], [2.023, 3.261, 19.429], [5.731, 5.259, 20.189], [5.772, 6.833, 16.443], [2.185, 7.263, 23.94], [9.234, 8.325, 19.961], [5.684, 0.574, 22.413], [9.185, 7.263, 23.939], [7.454, 7.972, 18.294], [9.355, 2.403, 16.674], [3.933, 4.41, 21.933], [0.407, 9.562, 19.716], [7.434, 9.661, 21.928], [2.03, 6.957, 18.254], [3.933, 9.66, 21.931], [0.182, 0.317, 18.146], [2.182, 9.705, 23.888], [2.184, 0.575, 22.414], [0.435, 6.938, 22.125], [9.185, 0.575, 22.413], [5.685, 2.014, 23.939], [5.684, 4.456, 23.89], [6.196, 4.725, 14.639], [2.26, 8.362, 19.637], [7.435, 3.159, 23.514], [3.935, 1.688, 22.125], [9.202, 5.634, 20.225], [3.935, 6.936, 22.128], [7.433, 4.411, 21.931], [2.182, 4.455, 23.891], [7.63, 4.22, 19.828], [9.185, 5.824, 22.415], [7.457, 9.402, 19.778], [8.888, 6.601, 16.268], [8.634, 5.652, 13.504], [9.014, 1.555, 18.391], [3.763, 4.34, 19.784], [9.184, 4.453, 23.887], [0.283, 8.123, 18.022], [7.322, 6.315, 14.989], [5.685, 9.705, 23.887], [0.502, 4.409, 19.828], [9.159, 6.873, 18.359], [3.935, 3.159, 23.515], [4.736, 3.622, 11.861], [4.479, 2.872, 18.707], [3.89, 5.166, 15.621], [2.76, 10.273, 12.037], [3.869, 5.749, 18.314], [7.513, 5.415, 18.268], [0.03, 9.45, 15.718], [4.628, 9.182, 15.621], [1.886, 6.079, 14.116], [2.266, 1.735, 17.434], [8.092, 10.294, 15.058], [6.832, 8.086, 14.184], [2.082, 3.168, 15.108], [10.482, 4.711, 15.167], [7.343, 2.278, 15.024], [5.474, 1.422, 16.324]]}, "structure_after_r2SCAN": {"cell_angstrom": [10.5, 10.5, 29.0], "elements": "O O O O O Si O Si O O O O Si O Si O Si O Si O O O O Si O Si Si Si O Si O O O Si O Si Si O Si Si O O Si O O Si O Si O O O O O O O Si Si O O O O Si O O O O O O Si O O Si O O O O Hf O Hf Hf Hf Hf O O O O O O O Hf O O O O O O Hf O Hf Hf O O O O O O Hf O O O O Hf O Hf O O O Hf O Hf O O O O Hf O O O O O Hf Hf Hf O O Hf Hf O O Hf O Hf Hf Hf Ba O Ba Ba O O Ba Ba O Ba O O O Ba Ba O", "tags": "1110100010101001100111111110100100011111110100100011001110100000010000101121112222212122212111212212111121221121212122222211221222121111121121121111111111111111", "positions_angstrom": [[4.164, 2.005, 10.003], [2.594, 7.556, 9.591], [5.031, 6.899, 10.365], [7.817, 4.798, 7.826], [9.618, 3.907, 12.077], [1.522, 1.25, 6.075], [5.402, 3.393, 7.569], [4.64, 0.647, 6.206], [6.731, 10.364, 12.693], [2.52, 8.545, 5.255], [3.769, 4.899, 9.545], [1.077, 5.396, 6.556], [4.384, 0.63, 9.289], [9.558, 6.74, 7.787], [8.636, 4.002, 6.67], [9.495, 0.85, 8.848], [2.268, 7.123, 12.904], [3.071, 0.876, 5.961], [10.462, 2.067, 8.428], [3.437, 8.16, 13.252], [1.078, 8.185, 12.327], [7.451, 6.91, 9.171], [1.774, 0.592, 14.377], [8.808, 5.382, 11.733], [9.537, 1.333, 11.474], [10.027, 8.294, 11.837], [6.541, 9.825, 11.156], [1.106, 8.886, 5.972], [7.097, 5.564, 11.382], [4.436, 5.568, 5.574], [0.708, 10.421, 5.512], [0.451, 2.753, 9.851], [4.964, 9.688, 5.573], [10.241, 6.297, 6.368], [1.336, 2.779, 5.469], [7.706, 9.434, 13.73], [3.521, 6.393, 10.24], [7.616, 0.053, 10.234], [2.153, 2.093, 13.854], [9.199, 0.255, 10.303], [2.851, 6.091, 11.678], [9.148, 5.027, 10.022], [2.011, 4.146, 6.102], [10.026, 9.385, 10.61], [1.316, 8.785, 7.599], [4.153, 4.334, 8.054], [1.209, 2.406, 12.456], [5.995, 3.208, 6.045], [0.04, 7.7, 5.59], [4.352, 5.691, 7.195], [9.547, 6.852, 11.447], [9.129, 8.96, 13.013], [7.597, 3.036, 5.939], [9.241, 5.176, 5.7], [2.977, 10.202, 9.197], [-0.021, 2.683, 11.437], [6.632, 6.875, 10.542], [9.753, 3.099, 7.411], [6.901, 8.273, 11.296], [5.626, 4.54, 5.18], [3.855, 8.33, 7.494], [4.02, 8.399, 5.864], [4.667, 7.1, 5.128], [5.421, 1.825, 5.441], [1.115, 1.322, 7.62], [5.138, 10.128, 10.419], [2.792, 3.655, 7.455], [5.012, 0.698, 7.79], [2.661, 8.774, 8.516], [3.067, 4.83, 5.06], [3.641, 2.072, 13.22], [8.626, 5.834, 8.756], [2.483, 7.745, 16.429], [7.212, 0.146, 17.896], [1.92, 2.011, 23.634], [5.078, 8.204, 19.339], [3.602, 9.628, 19.559], [0.243, 5.497, 17.818], [7.17, 8.409, 23.207], [1.918, 5.823, 22.112], [0.17, 8.41, 23.21], [0.17, 3.158, 23.21], [7.17, 6.936, 21.819], [8.868, 0.335, 19.977], [0.169, 9.66, 21.625], [6.912, 2.599, 18.536], [0.17, 1.687, 21.82], [5.421, 7.264, 23.634], [0.17, 4.41, 21.627], [5.607, 6.635, 18.161], [8.918, 9.703, 23.581], [1.887, 0.303, 19.989], [1.892, 5.683, 19.998], [5.421, 0.305, 19.954], [8.919, 2.011, 23.633], [9.23, 3.102, 19.336], [3.67, 8.409, 23.211], [7.169, 1.686, 21.819], [5.411, 1.338, 17.919], [5.419, 5.822, 22.112], [3.832, 10.46, 17.776], [1.787, 3.246, 19.19], [5.475, 5.253, 19.889], [5.557, 6.799, 16.174], [1.919, 7.262, 23.636], [8.963, 8.334, 19.703], [5.419, 0.573, 22.109], [8.92, 7.262, 23.635], [7.186, 7.947, 18.061], [9.108, 2.492, 16.423], [3.668, 4.408, 21.628], [0.142, 9.556, 19.435], [7.169, 9.66, 21.624], [1.794, 6.958, 18.022], [3.668, 9.659, 21.626], [-0.105, 0.28, 17.841], [1.917, 9.704, 23.584], [1.919, 0.574, 22.11], [0.17, 6.937, 21.82], [8.92, 0.574, 22.108], [5.42, 2.013, 23.634], [5.419, 4.454, 23.586], [6.009, 4.73, 14.301], [2.01, 8.369, 19.393], [7.17, 3.158, 23.21], [3.67, 1.686, 21.821], [8.955, 5.624, 19.934], [3.669, 6.935, 21.823], [7.167, 4.41, 21.626], [1.917, 4.453, 23.587], [7.391, 4.202, 19.535], [8.92, 5.823, 22.111], [7.192, 9.424, 19.487], [8.678, 6.611, 16.059], [8.531, 5.648, 13.396], [8.75, 1.535, 18.078], [3.513, 4.329, 19.479], [8.919, 4.452, 23.583], [0.039, 8.095, 17.807], [7.129, 6.317, 14.796], [5.42, 9.704, 23.583], [0.255, 4.389, 19.536], [8.904, 6.872, 18.132], [3.67, 3.158, 23.211], [4.853, 3.694, 11.822], [4.223, 2.92, 18.312], [3.71, 5.122, 15.384], [2.746, 10.329, 11.972], [3.614, 5.746, 18.015], [7.262, 5.392, 17.981], [0.117, 9.244, 15.465], [4.506, 9.215, 15.451], [1.67, 6.163, 14.004], [1.97, 1.684, 17.216], [8.18, 10.331, 14.93], [6.79, 8.156, 14.076], [1.927, 3.188, 15.004], [10.294, 4.68, 15.093], [7.222, 2.248, 14.69], [5.38, 1.367, 16.003]]}, "run_times": ["melt and quench of 2 cells with the learned potential PET-MAD, 64 runs (160 atoms): 2,282 to 7,462 s each on 4 vCPUs (AMD EPYC, Intel Xeon).", "r²SCAN relaxation, 126 runs (160 atoms): 100 to 864 s each on 16 vCPUs (AMD EPYC, Intel Xeon).", "HSE06 single point, 4 runs (160 atoms): 441 to 710 s each on 16 vCPUs (AMD EPYC, Intel Xeon)."]}